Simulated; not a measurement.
{"formula": "Sc3AsTe2", "space_group": "C2/c", "property": "plasma frequency and Fermi velocity", "method": {"name": "r²SCAN", "program": "The DFT code and BoltzTraP2 26.3.1", "known_error": "In our tests on 28 metals, its plasma frequencies missed the measured ones by 13% in the median and were mostly too high, most of all in the magnets Fe and FeSn, at 1.7 and 2.6 times the measured."}, "notes": ["BoltzTraP2 interpolated the bands from 1528 irreducible k-points. The sums over the Fermi surface are at 300 K, without spin–orbit coupling. The plasma frequency is Drude's, unscreened. All electrons are taken to have one mean free path λ, which isn't calculated. Correlations that make electrons heavier are left out."], "values": {"plasma_frequency_eV": 3.24, "rms_fermi_velocity_1e5_m_per_s": 3.98, "resistivity_times_mean_free_path_1e-16_ohm_m2": 20.0, "lowest_plasma_frequency_eV": 2.44, "highest_plasma_frequency_eV": 3.86, "resistivity_times_mean_free_path_along_best_axis_1e-16_ohm_m2": 15.1, "resistivity_times_mean_free_path_along_worst_axis_1e-16_ohm_m2": 31.9}, "structure": {"cell": {"a": 7.12, "b": 12.177, "c": 7.008, "beta": 109.81}, "sites": [["Sc", "4c", 0.25, 0.25, 0], ["Sc", "8f", 0.2081, 0.071, 0.4939], ["As", "4e", 0, 0.9091, 0.25], ["Te", "4e", 0, 0.259, 0.25], ["Te", "4e", 0, 0.5802, 0.25]], "relaxed_in": "r²SCAN", "starting_structure": "a calculated one from the Alexandria database"}, "ground_state": {"method": "r²SCAN", "program": "dft", "energy_above_hull_meV_per_atom": 60, "magnetic_order": "none"}, "notes_on_the_results": {"notes": ["The plasma frequency is 3.86 eV at 14° from the normal to the ab plane, 3.25 along b and 2.44 at 14° from a, with a root mean square of 3.24. On their own k-mesh, these sums have 0.60 states per eV and atom at the Fermi level.", "The resistivity times λ is 15.1 × 10⁻¹⁶ Ω m² at 12° from the normal to the ab plane, 19.2 along b and 31.9 at 12° from a, with a harmonic mean of 20.0.", "The remaining notes are on the crystal's structure and ground state.", "Another structure of this formula, one from Alexandria in space group C2/m, lies 19 meV per atom below the crystal."]}, "run_times": {"this_property": ["r²SCAN single point with band energies, 7 runs (12 atoms, 180 k-points): from 16 s (bands at 88 k-points) to 70 s (bands at 1,528 k-points) on 16 vCPUs (AMD EPYC), summing to 3.7 min.", "BoltzTraP2, band interpolation and Boltzmann transport, 4 runs (12 atoms, 6 bands): from 4 s (88 irreducible k-points) to 13 s (1,528 irreducible k-points) on 4 vCPUs (AMD EPYC), summing to 26 s.", "Together these used 60 vCPU-minutes."]}}